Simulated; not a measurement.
{"formula": "CaCoN", "space_group": "P4/mmm", "property": "altermagnetism and spin splitting", "method": {"name": "r²SCAN", "program": "dft", "known_error": "Its classing of a given order agreed with a second analysis for all 137 antiferromagnets in our tests, so it is as sure as the calculated order and structure."}, "notes": ["The remaining notes are on the crystal's structure and ground state.", "r²SCAN can choose the wrong magnetic order, or give one to a crystal that really has none."], "caution": "The crystal's structure or ground state is in some doubt; see the notes after the results.", "structure": {"cell": {"a": 3.574, "c": 3.528}, "sites": [["Ca", "1a", 0, 0, 0], ["Co", "1d", 0.5, 0.5, 0.5], ["N", "1c", 0.5, 0.5, 0]], "relaxed_in": "r²SCAN", "starting_structure": "a calculated one from the Alexandria database"}, "values": {"is_altermagnet": false, "largest_spin_moment_within_a_sphere_μB": 1.36}, "ground_state": {"method": "r²SCAN", "program": "dft", "energy_above_hull_meV_per_atom": 23, "magnetic_order": "antiferromagnetic"}, "notes_on_the_results": {"notes": ["In the calculated order, spins are opposed in all of the Co–Co pairs at 3.53 Å and in all at 3.57 Å. The real crystal's pattern can be another.", "It isn't an altermagnet, since a translation takes one spin's atoms to the other's, which makes the two spins' bands the same at every k-point. None of the orders that were searched is one.", "The remaining notes are on the crystal's structure and ground state.", "The crystal lies 23 meV per atom above another structure of this formula, one built by analogy with a form of CaNiN, in space group P4_2/mmc.", "Calculated moments can open a gap as narrow as this crystal's in one that is really a metal, as r²SCAN's do in TaSe₂, though a real gap may also be wider."]}}